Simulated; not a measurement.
{"formula": "Y2MnGa8", "space_group": "P4/mmm", "property": "magnetic ground state among collinear orders", "method": {"name": "r²SCAN", "program": "dft", "known_error": "On metals of V to Ni other than oxides and halides in our tests, it told rightly whether a magnet has a net moment or is an antiferromagnet in 82 of 96, made strong magnets' net moments 14% too large on average, and gave moments to 13 of 22 that have no magnetic order. Its competing phases and elements may have used any of our builds. Put on one zero, their energies agreed within 0.13 meV per atom in nine of ten, but about one magnetic run in fifty ended in another state."}, "notes": ["The moments are spins alone, and a site's is that within a sphere whose radius is about 0.4 of its atom's shortest bond.", "Plain r²SCAN's moments in the antiferromagnetic metals that we tested were about right where the measured ones are large, but 1 to 2 μB too high where those are about 2 μB or less. Plain r²SCAN also gives moments, small or large, to many metals that have no magnetic order."], "caution": "Some of these results are doubtful; see the notes after them.", "values": {"magnetic_order": "antiferromagnetic", "kind_of_order_is_decided_in_this_method": true, "net_moment_μB_per_formula_unit": 0.0, "site_moments_μB": {"Y": [0.04, -0.04], "Mn": [2.96, -2.96]}, "list_of_orders": [{"order": "spins opposed in none of the Mn–Mn pairs at 4.25 Å and all at 11.26 Å", "energy_meV_per_magnetic_atom": -43}, {"order": "spins opposed in half of the Mn–Mn pairs at 4.25 Å and none at 11.26 Å", "energy_meV_per_magnetic_atom": -41}, {"order": "the ground state's order (spins opposed in all of the Mn–Mn pairs at 4.25 Å and all at 11.26 Å)", "energy_meV_per_magnetic_atom": -36}, {"order": "spins opposed in all of the Mn–Mn pairs at 4.25 Å and none at 11.26 Å", "energy_meV_per_magnetic_atom": -29}, {"order": "parallel spins", "energy_meV_per_magnetic_atom": 0}]}, "structure": {"cell": {"a": 4.277, "c": 11.111}, "sites": [["Y", "2g", 0, 0, 0.3092], ["Mn", "1a", 0, 0, 0], ["Ga", "2e", 0, 0.5, 0.5], ["Ga", "2h", 0.5, 0.5, 0.3062], ["Ga", "4i", 0, 0.5, 0.1198]], "relaxed_in": "r²SCAN", "starting_structure": "a calculated one, made by putting other elements into a structure from the Materials Project or the Crystallography Open Database and relaxing it with the learned potential PET-OMat"}, "ground_state": {"method": "r²SCAN", "program": "dft", "energy_above_hull_meV_per_atom": 47}, "notes_on_the_results": {"notes": ["By their coarse meshes of k-points, the list's energies can be several meV off.", "Spins are opposed in all of the Mn–Mn pairs at 4.28 Å and in none at 6.05 Å. The spins form alternating (111) layers, 2.9 Å apart.", "This is the lowest state found from six collinear starts. The list's distances and energies, per Mn, are from rougher runs with fewer k-points, on the structure relaxed from parallel spins. With the two compared states relaxed and with the full k-points, this state lies 66 meV per Mn below parallel spins. The order that is lowest in the list has no final run to set against this one, so the pattern of the opposed spins is in doubt. The list leaves out further states, from +2.7 up."]}}